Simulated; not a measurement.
{"formula": "La4RhSn8", "space_group": "Pmm2", "property": "electric field gradients and quadrupole couplings", "method": {"name": "r²SCAN", "program": "dft", "known_error": "In our tests on 74 crystals, 83 quadrupole couplings of various elements lay typically 10% from the measured ones, and within 25% four times in five, though small ones can be far off."}, "notes": ["The gradients are for atoms at rest. Vzz is the tensor's principal value of largest size. A coupling is the size of eQVzz/h, for the isotope's tabulated quadrupole moment Q (Stone, IAEA, INDC(NDS)-0833, 2021). A site's number counts its element's sites in the structure's order.", "Spin–orbit coupling is left out, which can move the gradients at and beside Sn. In our tests it moved some heavy elements' by next to nothing, and Bi's in Bi₂Se₃ by over half."], "caution": "Some of these results are doubtful; see the notes after them.", "structure": {"cell": {"a": 4.503, "b": 4.599, "c": 17.911}, "sites": [["La", "1a", 0, 0, 0], ["La", "1b", 0, 0.5, 0.4955], ["La", "1c", 0.5, 0, 0.205], ["La", "1d", 0.5, 0.5, 0.7093], ["Rh", "1a", 0, 0, 0.791], ["Sn", "1a", 0, 0, 0.3527], ["Sn", "1a", 0, 0, 0.6465], ["Sn", "1b", 0, 0.5, 0.1563], ["Sn", "1b", 0, 0.5, 0.8644], ["Sn", "1c", 0.5, 0, 0.5434], ["Sn", "1c", 0.5, 0, 0.8646], ["Sn", "1d", 0.5, 0.5, 0.0488], ["Sn", "1d", 0.5, 0.5, 0.348]], "relaxed_in": "r²SCAN", "starting_structure": "a calculated one from the Alexandria database"}, "values": {"sites": {"La1": {"Vzz_1e21_V_per_m2": -3.19, "asymmetry": 0.63, "Vzz_axis": "along a", "isotope": "139La", "quadrupole_coupling_size_MHz": 15.9, "highest_NQR_line_MHz": 3.27}, "La2": {"Vzz_1e21_V_per_m2": -1.93, "asymmetry": 0.84, "Vzz_axis": "along a", "isotope": "139La", "quadrupole_coupling_size_MHz": 9.61, "highest_NQR_line_MHz": 1.9}, "La3": {"Vzz_1e21_V_per_m2": -2.08, "asymmetry": 0.87, "Vzz_axis": "along a", "isotope": "139La", "quadrupole_coupling_size_MHz": 10.4, "highest_NQR_line_MHz": 2.04}, "La4": {"Vzz_1e21_V_per_m2": 3.75, "asymmetry": 0.71, "Vzz_axis": "along c", "isotope": "139La", "quadrupole_coupling_size_MHz": 18.7, "highest_NQR_line_MHz": 3.79}, "Rh": {"Vzz_1e21_V_per_m2": null}, "Sn1": {"Vzz_1e21_V_per_m2": -22.0, "asymmetry": 0.04}, "Sn2": {"Vzz_1e21_V_per_m2": 7.48, "asymmetry": 0.63}, "Sn3": {"Vzz_1e21_V_per_m2": -18.0, "asymmetry": 0.68}, "Sn4": {"Vzz_1e21_V_per_m2": 24.6, "asymmetry": 0.52}, "Sn5": {"Vzz_1e21_V_per_m2": -17.9, "asymmetry": 0.34}, "Sn6": {"Vzz_1e21_V_per_m2": 27.2, "asymmetry": 0.28}, "Sn7": {"Vzz_1e21_V_per_m2": -16.1, "asymmetry": 0.85}, "Sn8": {"Vzz_1e21_V_per_m2": -24.3, "asymmetry": 0.06}}}, "ground_state": {"method": "r²SCAN", "program": "dft", "energy_above_hull_meV_per_atom": 32, "magnetic_order": "none"}, "notes_on_the_results": {"notes": ["In 10²¹ V/m², Vzz comes out as +0.29 (asymmetry 0.45) at Rh. That isn't given as a value, since it changes much with the k-points.", "At La2, a coarser mesh of k-points changes the gradient by 7%.", "At Sn1, Sn2, Sn3, Sn4, Sn5, Sn6, Sn7 and Sn8, a coarser mesh of k-points may change the gradient by up to a quarter, or by 0.04 × 10²¹ V/m² where it is small.", "Where the asymmetry is near 1, Vzz's sign and axis say little."]}, "run_times": {"this_property": ["r²SCAN single point with electric field gradients, 2 runs (13 atoms): 24 s (224 k-points) and 37 s (504 k-points) on 16 vCPUs (AMD EPYC)."]}}